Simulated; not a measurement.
{"property": "XPS core-level shifts at a defect", "host": "Hf₀.₅Zr₀.₅O₂ in hafnia's polar orthorhombic form, with Hf and Zr in alternate (001) planes", "formula": "HfZrO4", "space_group": "Pc", "defect": "Ta on a site of Hf next to an interstitial H", "symbol": "Ta_Hf–H_i(0)", "charge": 0, "series": ["Core-level shifts of Ta in Hf₀.₅Zr₀.₅O₂ in hafnia's polar orthorhombic form, with Hf and Zr in alternate (001) planes", "Core-level shifts of the host's atoms around a guest on a site of Hf next to an interstitial H in Hf₀.₅Zr₀.₅O₂ in hafnia's polar orthorhombic form, with Hf and Zr in alternate (001) planes"], "method": "Every value is calculated by DFT, and not measured, in the plane-wave PAW program VASP 6.6.1. The cell has 144 sites, on a lattice from r²SCAN in our DFT code, with one mean-value k-point, a cutoff of 410 eV and the PAW files H, Hf_sv_GW, O, Ta_pv and Zr_sv. The start is the lowest state of this charge in an earlier search of many sites, shapes and spins, in r²SCAN and HSE06. Its relaxation is in the meta-GGA r²SCAN, as a closed shell. That state's bonds, charges and core levels are used to choose at most three atoms, within 5.5 Å of the defect. On that structure, r²SCAN, the screened hybrid HSE06 and the GGA PBEsol give each one's binding energy as the difference of two total energies (ΔSCF), without and with a whole core hole. Its electron leaves the cell, the valence electrons relax, and the atoms and the other core electrons are held. The hole has no spin, and there is no spin–orbit coupling. Such an energy holds a constant of the PAW file, so only its shift is given, from a reference in the same supercell. Our own code aligns each cell with the perfect one by its far atoms' core levels, and takes out the potential of a charged defect's images, as Kumagai and Oba's point charges (Phys. Rev. B 89, 195205) in the crystal's calculated static permittivity. Bader charges are from critic2, with the smooth valence density summed in the whole density's basins, so they can differ from all-electron ones. The warm-ups start from neutral atoms' density, which in a charged cell draws a harmless warning from VASP's mixer (BRMIX).", "definitions": "A positive shift is to a higher binding energy. It's that between two peaks of one sample, with one Fermi level, in the limit of few defects. A defect that moves the Fermi level also moves all the peaks together, which isn't counted. A charged defect's own potential is counted, with no screening by free carriers or by a nearby defect of the other sign. The initial-state part is from the Kohn–Sham core level in the ground state, and the screening part is the rest, which is negative where the electrons screen the hole better than at the reference. The final state is the one that an SCF with a closed shell reached, and there are no satellites, widths or intensities. Few atoms lie beside a dilute defect, so a shift doesn't show that its peak could be seen. A small v is a vacancy.", "lab_check": "This method missed its lab check, whose mark was a mean miss of 25%. On 36 shifts of a host's atom with one or two known bonds changed, r²SCAN's mean miss was 0.63 eV, or 56% of the measured shifts' mean size (59% in HSE06 and 52% in PBEsol). Of the 34 that were measured at 0.3 eV or more, it gave 33 the right sign and 1 almost no shift, but it gave the smaller shift of Si–H in silicon the wrong sign. All are lines of O, C, Si, Ge or As, so no metal's line was checked, and none was measured at a lone defect in a bulk crystal. They are of the same bond at a surface, at an interface or in a film, where its strain, screening and charge differ. Our shift was too large in 13 of the 14 where our defect was charged (mostly O–H), and too small in 15 of the 22 where it was neutral. On 6 shifts between two forms of a guest, mostly in heavily doped or implanted samples, r²SCAN's mean miss was 2.55 eV (89%), with every sign right. Most of that miss is from two shifts in SiO₂ between forms of opposite charge, which it made about 2.5 times too large.", "known_error": "In our tests in r²SCAN, a cell about twice as large moved 35 shifts at 16 charged defects by a mean 0.02 eV (1.5% of their mean size) and at most 0.08, and 12 shifts at 6 neutral ones by a mean 0.04 eV (6%) and at most 0.15, at a deep defect in silicon. A cutoff of 600 eV with harder PAW files for the light elements moved 20 shifts by a mean 0.01 eV (0.7%). Like atoms' core levels in the perfect cells differ by up to 0.04 eV, and mostly by under 0.01, so a shift of under 0.1 eV means little. Searching 61 defects again, with three times the random moves, found a lower state at 7 of their 183 stable charges (4%).", "notes": ["H has no core level.", "In our test on one pair of gas molecules, the frozen core of this PAW file for Ta made the Ta 4f shift 16% larger than all-electron ΔSCF's in PySCF."], "lines": [{"line": "Ta 4f", "atom": "Ta1", "which": "the defect's own Ta", "neighbours_in_r²SCAN": "1 H at 1.78 Å and 7 O at 1.99 to 2.23 Å", "Bader_charge_in_r²SCAN_e": 2.81, "against": "the line of Ta_Hf(+1) in the same crystal", "shift_eV": {"r²SCAN": -0.78, "HSE06": -0.87, "PBEsol": -0.73}, "agreement_between_methods": "The three methods agree on the sign. They span 0.14 eV, or 18% of their mean size.", "parts_in_r²SCAN_eV": {"initial_state": -0.62, "screening": -0.16}, "alignment_and_images_included_in_r²SCAN_eV": -0.11, "reference_sites_in_r²SCAN": [{"neighbours": "7 O at 1.93 to 2.21 Å", "Bader_charge_e": 2.94}]}, {"line": "O 1s", "atom": "O4", "which": "the O whose bonds the defect changes most, or one of several such, which is on or near a site of its own, 2.1 Å from the nearest part of the defect", "neighbours_in_r²SCAN": "1 Ta at 2.06 Å, 1 Hf at 2.08 Å and 1 Zr at 2.14 Å", "Bader_charge_in_r²SCAN_e": -1.28, "against": "the line of O on the same kind of site in the perfect crystal", "shift_eV": {"r²SCAN": 0.41, "HSE06": 0.42, "PBEsol": 0.4}, "shift_from_the_mean_line_of_all_its_sites_eV": {"r²SCAN": 0.19, "HSE06": 0.18, "PBEsol": 0.17}, "agreement_between_methods": "The three methods agree on the sign. They span 0.02 eV, or 5% of their mean size.", "parts_in_r²SCAN_eV": {"initial_state": 0.51, "screening": -0.1}, "alignment_and_images_included_in_r²SCAN_eV": -0.03, "reference_sites_in_r²SCAN": [{"share": 0.25, "neighbours": "2 Hf at 2.12 to 2.24 Å and 2 Zr at 2.15 to 2.26 Å", "Bader_charge_e": -1.34, "shift_from_the_mean_eV": 0.21}, {"share": 0.25, "neighbours": "2 Hf at 2.13 to 2.25 Å and 2 Zr at 2.13 to 2.26 Å", "Bader_charge_e": -1.34, "shift_from_the_mean_eV": 0.23}, {"is_this_atom's": true, "share": 0.25, "neighbours": "2 Hf at 2.04 to 2.13 Å and 1 Zr at 2.17 Å", "Bader_charge_e": -1.32, "shift_from_the_mean_eV": -0.22}, {"share": 0.25, "neighbours": "2 Zr at 2.04 to 2.16 Å and 1 Hf at 2.13 Å", "Bader_charge_e": -1.32, "shift_from_the_mean_eV": -0.22}]}, {"line": "Zr 3d", "atom": "Zr9", "which": "the Zr whose bonds the defect changes most, or one of several such, which is on or near a site of its own, 2.2 Å from the nearest part of the defect", "neighbours_in_r²SCAN": "7 O at 2.05 to 2.36 Å and 1 H at 2.15 Å", "Bader_charge_in_r²SCAN_e": 2.64, "against": "the line of Zr in the perfect crystal", "shift_eV": {"r²SCAN": 0.01, "HSE06": 0.02, "PBEsol": -0.02}, "agreement_between_methods": "The three methods agree that it's within 0.1 eV of zero. They span 0.04 eV.", "parts_in_r²SCAN_eV": {"initial_state": 0.17, "screening": -0.16}, "alignment_and_images_included_in_r²SCAN_eV": -0.03, "reference_sites_in_r²SCAN": [{"neighbours": "7 O at 2.04 to 2.26 Å", "Bader_charge_e": 2.67}]}], "structure_in_r²SCAN": {"shape": "One Ta lies on a 7-fold site of Hf, with 1 H at 1.78 Å and 7 O at 1.99 to 2.23 Å. One H lies between the sites, with 1 Ta at 1.78 Å, 5 O at 2.07 to 2.21 Å and 1 Zr at 2.15 Å. Those two atoms are 1.78 Å apart.", "largest_force_eV_per_Å": 0.02, "triplet_above_the_closed_shell_at_this_structure_and_k_point_eV": 3.45, "nearest_and_most_shifted_atoms": {"columns": "atom, x, y and z (Å from the defect's middle), Bader charge (e), and initial-state shift (eV; Hf 4f, O 1s, Ta 4f and Zr 3d) from its own site in the perfect crystal, or for one of the defect's own atoms from its reference", "rows": ["Ta1 -0.058 0.096 0.884 +2.81 -0.62", "H2 0.058 -0.096 -0.884 -0.41 –", "O3 -0.975 -1.591 0.379 -1.28 +0.34", "O4 1.681 -0.887 0.391 -1.28 +0.51", "O5 0.557 -1.179 -2.571 -1.31 -0.11", "O6 1.013 1.624 -0.152 -1.30 +0.03", "O7 -1.423 1.008 2.207 -1.32 +0.14", "O8 0.409 -0.947 2.699 -1.30 +0.05", "Zr9 2.119 0.035 -1.485 +2.64 +0.17", "O10 -1.690 1.074 -0.226 -1.31 +0.22", "O11 1.147 1.389 2.250 -1.32 +0.05", "O12 1.127 1.376 -2.785 -1.34 +0.17", "Zr13 -0.432 2.403 -1.543 +2.67 +0.04", "Zr14 -0.408 -2.651 -1.557 +2.67 +0.17", "O15 -1.468 1.006 -2.814 -1.34 +0.02", "O16 -2.168 -1.641 -2.252 -1.32 +0.10", "Hf17 2.569 2.441 1.014 +2.65 -0.17", "Hf18 2.499 -2.601 -4.050 +2.67 +0.14"]}, "references": {"Ta_Hf(+1)": "One Ta lies on a 7-fold site of Hf, with 7 O at 1.93 to 2.21 Å."}, "primitive_cell_Å": ["0.0000 5.0511 0.0000", "-0.0077 0.0000 5.0781", "5.2654 0.0000 -0.0080"], "supercell_matrix": [[-2, 1, -1], [1, -2, -1], [-1, -2, 1]], "nearest_image_Å": 12.5}, "run_times": ["r²SCAN relaxation in VASP, with core levels and a triplet's single point, 2 runs (144 to 145 atoms): 929 to 1,055 s each on 16 vCPUs (AMD EPYC, Intel Xeon).", "r²SCAN relaxation of the perfect cell in VASP, with core levels (144 atoms): 748 s on 16 vCPUs (AMD EPYC).", "r²SCAN single point in VASP, and its Bader charges in critic2, 3 runs (144 to 145 atoms): 207 to 354 s each on 16 vCPUs (AMD EPYC, Intel Xeon).", "r²SCAN single points without a core hole and with each, in VASP, from a semilocal warm-up, 4 runs (144 to 145 atoms): 470 to 1,102 s each on 16 vCPUs (AMD EPYC, Intel Xeon).", "HSE06 single point without a core hole, in VASP, from a semilocal warm-up, 3 runs (144 to 145 atoms): 1,276 to 1,566 s each on 16 vCPUs (AMD EPYC, Intel Xeon).", "HSE06 single point with a core hole, in VASP, from a semilocal warm-up, 9 runs (144 to 145 atoms): 953 to 1,801 s each on 16 vCPUs (AMD EPYC, Intel Xeon).", "PBEsol single points without a core hole and with each, in VASP, from a semilocal warm-up, 4 runs (144 to 145 atoms): 362 to 607 s each on 16 vCPUs (AMD EPYC, Intel Xeon).", "PBEsol single point without a core hole, in VASP, from a semilocal warm-up (144 atoms): 122 s on 16 vCPUs (AMD EPYC)."]}